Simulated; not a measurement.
{"formula": "CaZnGe2O6", "space_group": "C2/c", "property": "point defect", "of": {"defect": "interstitial H"}, "method": {"name": "r²SCAN supercell at one k-point, searched from several starting structures in PBEsol, corrected for its size, and set against HSE06's band edges", "program": "VASP 6.6.1, with our DFT code for the band edges and the permittivity, and pydefect 0.10.1 for the correction", "known_error": "Hydrogen's levels were 0.07 eV from measured ones on average in eight semiconductors, though in wide gaps it came out deep where a shallow state is also seen; formation energies were 0.5 eV off for Schottky and Frenkel pairs, nearly all in halides, and a like calculation of neutral oxygen vacancies was 0.8 eV off."}, "notes": ["Charges from +1 to −1 were calculated, in a supercell of 80 atoms whose images lie 10.2 Å apart. There, at one mean-value k-point, away from Γ, VASP relaxed eleven defect structures with PBEsol, and then, with r²SCAN, the best at each charge that the defect held. A relaxation stops, often at its first step in the second functional, once it is predicted to gain under 4 meV more in the first or 8 meV in the second, and that gain is counted. One that runs out of steps may have up to 50 meV left. The size correction (after Kumagai and Oba) uses a static permittivity of 9.9 to 10.4 by axis.", "Only its likeliest places were calculated, so a lower one may have been missed. Only the nearest neighbours are listed, so longer bonds may be left out. HSE06 often makes so wide a gap too narrow, by a few tenths of an eV or, in the widest, by over 2 eV, so levels may lie further from one edge or both than is given, and one just inside the true gap may be missed. The edges' error also passes into the formation energies of charged states, and of those with a shallow or localised carrier.", "The remaining notes are on the crystal's structure and ground state.", "The gap in r²SCAN is typically 20 to 30% too narrow, by our tests."], "caution": "Some of these results are doubtful; see the notes after them.", "structure": {"cell": {"a": 10.173, "b": 8.958, "c": 5.434, "beta": 105.26}, "sites": [["Ca", "4e", 0, 0.1956, 0.25], ["Zn", "4e", 0, 0.5916, 0.25], ["Ge", "8f", 0.2157, 0.0986, 0.7732], ["O", "8f", 0.1085, 0.4076, 0.1343], ["O", "8f", 0.1372, 0.2631, 0.6564], ["O", "8f", 0.1413, 0.0294, 0.0153]], "relaxed_in": "r²SCAN", "starting_structure": "a measured one from the Crystallography Open Database"}, "values": {"host_band_gap_eV": 4.5, "stable_charges": [1, -1], "transition_levels": [{"charges": "+1/-1", "above_valence_band_eV": 3.87, "below_conduction_band_eV": 0.64}], "formation_energy_with_fermi_level_at_valence_band_top_eV": {"+1": -1.98, "-1": 5.76}, "formation_energy_with_fermi_level_in_mid_gap_eV": 0.27, "growth_for_these_energies": {"favours_the_defect": "most", "chemical_potentials_from_elements_at_0_K_eV": {"H": -0.71}, "in_equilibrium_with": ["H₂ gas at 1000 K and 1 bar"]}}, "ground_state": {"method": "r²SCAN", "program": "our DFT code", "energy_above_hull_meV_per_atom": 10, "magnetic_order": "none"}, "notes_on_the_results": {"notes": ["Aligned by the mean electrostatic potential, HSE06's valence-band top lies 0.88 eV below r²SCAN's, and its conduction-band bottom 0.34 eV above r²SCAN's, whose gap is 3.28 eV with the supercell's settings. Unless it is said below, a deep level stays put while those edges move, so its depth changes by that edge's shift.", "The level (+1/−1) takes more than one electron at once (negative U), and there the charge 0 lies 0.30 eV higher with its electron self-trapped (and its self-interaction taken out).", "At a charge of +1, it has 1 O at 0.99 Å. At a charge of −1, it has 2 Ge at 1.63 Å.", "The following capture's numbers are only for information, and aren't settled, since one of its two states is never stable. At a charge of 0 the defect can capture a hole from the valence-band top, which frees 4.17 eV. The atoms then move, by 3.2 amu^½ Å in mass-weighted distance, and give 1.83 eV to phonons, so the emission peaks at 2.34 eV. Of that relaxation, 0.34 eV is the correction for the cell's size, mostly for the ions' polarisation beyond it. The motion and its forces are only those within the cell. By the forces that set off that motion, the phonons' mean energy is 63 meV, and so the Huang–Rhys factor is 29. That makes the band 0.80 eV wide at half its height in the cold, and 0.87 eV at 300 K. The two states' parabolas cross 0.75 eV up, which is the classical barrier to capture without light. Any error in HSE06's gap passes into these energies. This capture is at the level (+1/0), 4.17 eV above the valence-band top and 0.34 eV below the conduction-band bottom. That isn't among the levels above, since the state at a charge of 0 misses being stable by 0.30 eV where it comes nearest. In that state the electron traps itself. 35% of its orbital is on one Ge, with 46% in all on three O nearby. The Ge's 4 bonds to O, of 1.72 to 1.82 Å, lengthen by between 0.08 and 0.20 Å. The Ge moves 0.25 Å relative to those neighbours.", "With the Fermi level at the valence-band top, the formation energy is 2.19 eV at a charge of 0. By these runs that charge is never stable.", "H₂ is taken as no richer than at 1000 K and 1 bar, and all else is at 0 K. Steam and hydrogen's other gaseous compounds are counted only as solids at 0 K, so in a crystal that hydrogen reduces easily the true formation energy is higher. With the Fermi level less than 1.98 eV above the valence-band top its energy is below zero, so it would form until it had pushed the Fermi level back."]}, "run_times": {"this_property": ["Our DFT code, r²SCAN single point (20 atoms, 45 k-points): 20 s on 4 vCPUs (Intel Xeon Platinum 8488C).", "Our DFT code, HSE06 single point with band energies (20 atoms, 30 k-points, bands at 1 k-point): 74 s on 16 vCPUs (Intel Xeon).", "Our DFT code, r²SCAN single point with band energies (20 atoms, 90 k-points, bands at 4 k-points): 11 s on 4 vCPUs (AMD EPYC).", "Our DFT code, r²SCAN DFPT Γ-point phonons, permittivity and Born charges with their ground state (20 atoms, 45 k-points, further k-points of its own for the field's response): 44 s on 16 vCPUs (AMD EPYC).", "pydefect, finite-size charge corrections, 18 runs: 2 to 4 s each on 4 vCPUs (AMD EPYC), summing to 50 s.", "Its runs, timed or not, include those on the perfect crystal, and any on an element, but not those behind its hull of competing phases."]}}